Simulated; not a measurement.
{"formula": "CaCN2", "space_group": "P2_1/c", "property": "electric field gradients and quadrupole couplings", "method": {"name": "r²SCAN", "program": "dft", "known_error": "In our tests on 74 crystals, 83 quadrupole couplings of various elements lay typically 10% from the measured ones, and within 25% four times in five, though small ones can be far off."}, "notes": ["The gradients are for atoms at rest. Vzz is the tensor's principal value of largest size. A coupling is the size of eQVzz/h, for the isotope's tabulated quadrupole moment Q (Stone, IAEA, INDC(NDS)-0833, 2021). A site's number counts its element's sites in the structure's order.", "The remaining notes are on the crystal's structure and ground state.", "The gap in r²SCAN is typically 20 to 30% too narrow, by our tests."], "values": {"sites": {"Ca": {"Vzz_1e21_V_per_m2": 2.28, "asymmetry": 0.63, "isotope": "43Ca", "quadrupole_coupling_size_MHz": 2.25, "highest_NQR_line_MHz": 0.461}, "C": {"Vzz_1e21_V_per_m2": -4.22, "asymmetry": 0.07}, "N1": {"Vzz_1e21_V_per_m2": 1.75, "asymmetry": 0.17, "Vzz_axis": "towards a neighbouring C", "isotope": "14N", "quadrupole_coupling_size_MHz": 0.863, "highest_NQR_line_MHz": 0.684}, "N2": {"Vzz_1e21_V_per_m2": 1.35, "asymmetry": 0.52, "Vzz_axis": "towards a neighbouring C", "isotope": "14N", "quadrupole_coupling_size_MHz": 0.669, "highest_NQR_line_MHz": 0.588}}}, "structure": {"cell": {"a": 6.183, "b": 6.081, "c": 6.698, "beta": 116.68}, "sites": [["Ca", "4e", 0.2347, 0.1388, 0.2638], ["C", "4e", 0.2211, 0.6399, 0.1522], ["N", "4e", 0.0702, 0.7193, 0.6319], ["N", "4e", 0.3701, 0.0025, 0.6704]], "relaxed_in": "r²SCAN", "starting_structure": "a calculated one from the Alexandria database"}, "ground_state": {"method": "r²SCAN", "program": "dft", "energy_above_hull_meV_per_atom": 67, "magnetic_order": "none"}, "notes_on_the_results": {"notes": ["By Löwdin's projections, N1's p orbital along the axis of Vzz holds 1.34 electrons, and the two across it 1.42 each on average; N2's p orbital along the axis of Vzz holds 1.34 electrons, and the two across it 1.41 each on average. These counts move charge from anions to cations, so they compare only between sites with like neighbours, and to about 0.03 electron. In our tests an imbalance of under 0.2 electron followed the gradient poorly.", "The remaining notes are on the crystal's structure and ground state.", "The crystal lies 67 meV per atom above another structure of this formula, a measured one (COD 1539973) in space group R-3m."]}, "run_times": {"this_property": ["r²SCAN single point with electric field gradients (16 atoms, 180 k-points): 4 s on 16 vCPUs (AMD EPYC).", "r²SCAN single point (16 atoms, 180 k-points): 7 s on 16 vCPUs (Intel Xeon).", "Together these used 2.9 vCPU-minutes."]}}